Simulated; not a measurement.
{"reaction": "B(OiPr)3 + NH3 → B(NH2)(OiPr)2 + iPrOH", "what": "Exchange of OiPr in triisopropoxyborane with NH3, in the gas", "ligands": {"OiPr": "isopropoxo", "NH2": "amido"}, "about": "Each species is calculated as one uncharged molecule in vacuum, in its lowest form found, whatever its form in a real solid, liquid or vapour. Molecules are chosen to fill series, and some have never been made.", "series": ["Exchange of OiPr in M(OiPr)3 with NH3, in the gas", "Exchange of X in BX3 with NH3, in the gas", "Exchange of OiPr in B(OiPr)3 with a co-reactant, in the gas"], "method": {"program": "The DFT code, in Gaussian basis sets, with all electrons and scalar relativity (X2C).", "structures": "Shapes, conformers and spins were searched with the learned potential OrbMol-v2. The lowest few of each spin were then relaxed in PBE0-D3(BJ), which also gave the harmonic vibrations. That used x2c-TZVPPall on C and H, and the energies' basis on other atoms.", "energies": "Single points on those structures, each with a search for lower electronic states, in x2c-TZVPPall (quadruple zeta from K on) with added diffuse functions, and with no counterpoise correction. Open shells are unrestricted, and so is a singlet where that lowers it. Each species has the spin that is lowest in ωB97M-V, which is the main method. ωB97M(2) is a double hybrid.", "CCSD(T)": "On restricted Hartree–Fock orbitals, in x2c-TZVPPall, plus MP2's change on going to x2c-QZVPPall with added diffuse functions. Hf to Hg instead have cc-pwCVTZ-PP and cc-pwCVQZ-PP, with core potentials. The valence is correlated, with any shells just under it, and the rest is frozen. It isn't extrapolated to a complete basis.", "thermal_terms": "An ideal gas at 1 bar, of rigid rotors with PBE0-D3(BJ)'s unscaled harmonic vibrations. The entropy of modes under about 100 cm⁻¹ is damped by Grimme's formula. Only one conformer counts, so entropies and free energies of floppy molecules are rough. All the methods share these terms, and the spin–orbit shift.", "charges_and_bond_orders": "Intrinsic charges and spin populations come from the DFT code's own form of intrinsic atomic orbitals, and bond orders are Wiberg–Mayer indices in similar orbitals.", "spin_orbit_coupling": "Only degenerate radicals' first-order lowering is counted, from their PBE0 orbitals, or for a free atom from the DFT code's built-in PBE atom."}, "check_against_measurements": "This reaction counts as unchecked, as the check had too few cases like it. On 30 measured exchange enthalpies (nearly all the mean, per ligand, of replacing all of a centre's halides, methyls or hydrides with HF or water), ωB97M-V is off by a mean of 5 kJ/mol (11%), and passes the marks that were set beforehand.", "check_of_the_search": "Of 139 random reactions that were searched again, with 2.5 times the effort and other random starts, 0 of 263 species and 2 of 32 saddles came out over 4 kJ/mol lower. The largest fall in a barrier was 41 kJ/mol (13%). The reaction enthalpies moved by a mean of 0.1 kJ/mol (0.04%). That leaves out 1 whose repeat hadn't ended.", "products_less_reactants": {"enthalpy_at_298_K_kJ_per_mol": {"ωB97M-V": 41.2, "PBE0-D3(BJ)": 36.1, "r²SCAN-D4": 40.9, "ωB97M(2)": 41.7, "CCSD(T)": 43.9}, "agreement": "The 5 values agree on its sign. They span 8 kJ/mol, or 19% of ωB97M-V's.", "its_parts_kJ_per_mol": {"ωB97M-V electronic energy": 41.6, "spin–orbit shift": 0.0, "PBE0-D3(BJ) zero-point energy": 2.7, "heating to 298 K": -3.1}, "PBE0-D3(BJ)_entropy_at_298_K_J_per_mol_K": 47, "ωB97M-V_Gibbs_energy_at_1_bar_kJ_per_mol": {"298 K": 27, "500 K": 15, "700 K": 3}, "D3(BJ)_dispersion's_part_of_PBE0's_value_kJ_per_mol": 5.0}, "barrier": {"path": "One step, in the reactant's spin, in which one molecule of the co-reactant binds to the centre, and passes a hydrogen to the leaving ligand's donor atom. No other mechanism was searched, and one may be faster. Any complex of the two reactants isn't calculated here. Where a Lewis acid meets a base such as NH3 or H2O, the barrier from their complex can be higher by 100 kJ/mol or more.", "search": "It's the lowest found in 48 tries with the learned potential OrbMol-v2, refined in PBE0-D3(BJ). Only the potential's own saddle, which lies close by, was followed downhill to both sides.", "check_against_measurements": "This kind of step is unchecked, as the check had no such case. A check on 9 measured activation energies (of β-hydride elimination from alkyls of B, Al and Ga, and of the decay of SiH4, Si2H6 and GeH4) missed its marks, as only 5 gave a saddle in PBE0. With ωB97M-V added for such saddles, 9 of the same cases give one, and ωB97M-V is off by a mean of 10 kJ/mol (6.3%), and most on Si2H6, whose saddle lies under its products. Its changes between like molecules are 83% off, and too few are clear for a verdict.", "from_the_separate_reactants_to_the_saddle_without_tunnelling": {"enthalpy_at_298_K_kJ_per_mol": {"ωB97M-V": 106.8, "PBE0-D3(BJ)": 97.3, "r²SCAN-D4": 98.4, "ωB97M(2)": 110.7, "CCSD(T)": 110.8}, "agreement": "The 5 values agree on its sign. They span 13 kJ/mol, or 13% of ωB97M-V's.", "its_parts_kJ_per_mol": {"ωB97M-V electronic energy": 114.7, "spin–orbit shift": 0.0, "PBE0-D3(BJ) zero-point energy": -2.4, "heating to 298 K": -5.4}, "PBE0-D3(BJ)_entropy_at_298_K_J_per_mol_K": -157, "ωB97M-V_Gibbs_energy_at_1_bar_kJ_per_mol": {"298 K": 154, "500 K": 186, "700 K": 217}, "D3(BJ)_dispersion's_part_of_PBE0's_value_kJ_per_mol": -16.2}, "saddle_in_PBE0-D3(BJ)": {"imaginary_wavenumber_cm⁻¹": 1290, "breaking": [{"bond": "N–H", "length_Å": 1.3, "order": 0.41}, {"bond": "B–O", "length_Å": 1.678, "order": 0.54}], "forming": [{"bond": "O–H", "length_Å": 1.197, "order": 0.4}, {"bond": "B–N", "length_Å": 1.585, "order": 0.76}], "moving_hydrogen's_intrinsic_charge_e": 0.37, "centre's_intrinsic_charge_e": 0.61, "atoms_Å": "B 0.000 0.000 0.000; C 3.882 0.405 0.507; C 2.603 -0.393 0.641; C 2.817 -1.868 0.372; O 1.650 0.112 -0.282; H 3.705 1.463 0.710; H 4.634 0.045 1.212; H 4.284 0.311 -0.504; H 2.201 -0.272 1.653; H 3.505 -2.295 1.105; H 1.874 -2.413 0.428; H 3.239 -2.015 -0.624; C -1.653 -0.361 -3.088; C -0.341 -0.573 -2.359; C 0.423 -1.766 -2.897; O -0.614 -0.771 -0.988; H -2.186 0.504 -2.687; H -2.294 -1.236 -2.963; H -1.489 -0.202 -4.156; H 0.288 0.318 -2.492; H 0.639 -1.647 -3.960; H 1.364 -1.882 -2.360; H -0.167 -2.675 -2.762; C -0.151 -2.055 2.984; C -0.743 -1.653 1.650; C -2.259 -1.641 1.679; O -0.257 -0.362 1.326; H -0.442 -1.339 3.756; H 0.939 -2.079 2.935; H -0.503 -3.045 3.282; H -0.420 -2.364 0.881; H -2.651 -2.630 1.929; H -2.613 -0.930 2.429; H -2.650 -1.349 0.705; N -0.029 1.579 -0.135; H 1.220 1.227 -0.202; H -0.478 1.969 -0.950; H -0.369 2.035 0.699"}}, "rates": {"method": "Transition-state theory for this one path, with no tunnelling or recrossing, for a free precursor molecule in 100 Pa of the co-reactant. It's capped where the step or its reverse would outrun the collisions of hard spheres 5 Å across. Where the two bind by over about 90 kJ/mol, most of the precursor can be held as their complex, and reacts more slowly than this. It's the forward rate alone, in the high-pressure limit, so a small molecule at a reactor's pressure can be far slower, and a surface far faster. The rates aren't checked against measurements, and an error of 10 kJ/mol changes one 8-fold at 300 °C. The methods share their entropies, whose error can be tenfold too, and isn't in the spread.", "200 °C": {"log10_of_the_rate_per_s": {"ωB97M-V": -10.1, "PBE0-D3(BJ)": -9.0, "r²SCAN-D4": -9.1, "ωB97M(2)": -10.5, "CCSD(T)": -10.5}, "spread_across_methods_in_powers_of_ten": 1.5, "in_ωB97M-V": {"set_by": "the saddle", "ΔH_kJ_per_mol": 107, "log10_of_the_prefactor_of_exp(−ΔH/RT)_per_s": 1.8}}, "300 °C": {"log10_of_the_rate_per_s": {"ωB97M-V": -7.9, "PBE0-D3(BJ)": -7.1, "r²SCAN-D4": -7.2, "ωB97M(2)": -8.3, "CCSD(T)": -8.3}, "spread_across_methods_in_powers_of_ten": 1.2, "in_ωB97M-V": {"set_by": "the saddle", "ΔH_kJ_per_mol": 108, "log10_of_the_prefactor_of_exp(−ΔH/RT)_per_s": 1.9}}, "400 °C": {"log10_of_the_rate_per_s": {"ωB97M-V": -6.4, "PBE0-D3(BJ)": -5.7, "r²SCAN-D4": -5.8, "ωB97M(2)": -6.7, "CCSD(T)": -6.7}, "spread_across_methods_in_powers_of_ten": 1.0, "in_ωB97M-V": {"set_by": "the saddle", "ΔH_kJ_per_mol": 109, "log10_of_the_prefactor_of_exp(−ΔH/RT)_per_s": 2.0}}}, "species": [{"species": "B(OiPr)3", "name": "triisopropoxyborane", "formula": "C9H21BO3", "spin": "singlet", "starts_relaxed": {"by the learned potential": 48, "by DFT, until clearly higher": 2}, "in_PBE0-D3(BJ)": {"bonds_to_the_centre": [{"ligand": "OiPr", "count": 3, "distances_Å": {"B–O": 1.364}, "bond_order": 1.07, "relaxed_force_constant_N_per_m": 602, "ligand's_intrinsic_charge_e": -0.22}], "angles_degrees": {"O–B–O": [120]}, "centre's_charge_e": {"intrinsic": 0.66, "Bader": 2.38}, "dipole_moment_D": 0.06, "highest_filled_level_eV": -7.9, "orbital_gap_eV": 7.71, "zero_point_energy_kJ_per_mol": 793.7, "entropy_at_298_K_J_per_mol_K": 528, "strongest_harmonic_infrared_bands_[cm⁻¹,km/mol]": [[1161, 260], [1368, 554], [1408, 219], [1442, 819], [3134, 272]], "atoms_Å": "B 0.000 0.000 0.000; C -1.030 2.892 -0.796; C -1.024 1.575 -1.545; C -2.191 1.446 -2.498; O -1.111 0.496 -0.617; H -1.949 2.991 -0.215; H -0.971 3.730 -1.494; H -0.178 2.950 -0.119; H -0.085 1.484 -2.099; H -2.163 2.240 -3.246; H -2.164 0.485 -3.012; H -3.135 1.517 -1.953; C 2.590 0.746 1.672; C 2.407 0.031 0.349; C 3.565 0.257 -0.596; O 1.230 0.510 -0.296; H 1.737 0.562 2.327; H 3.491 0.394 2.177; H 2.683 1.822 1.509; H 2.290 -1.041 0.537; H 4.494 -0.112 -0.158; H 3.398 -0.262 -1.541; H 3.680 1.323 -0.805; C -1.173 -2.987 1.681; C -1.390 -1.555 1.251; C -2.018 -0.711 2.341; O -0.117 -1.017 0.901; H -0.516 -3.025 2.553; H -2.123 -3.457 1.943; H -0.711 -3.565 0.879; H -2.034 -1.531 0.367; H -1.377 -0.701 3.226; H -2.158 0.314 1.998; H -2.992 -1.113 2.626"}}, {"species": "NH3", "name": "ammonia", "formula": "H3N", "smiles": "N", "spin": "singlet"}, {"species": "B(NH2)(OiPr)2", "name": "aminodiisopropoxyborane", "formula": "C6H16BNO2", "spin": "singlet", "starts_relaxed": {"by the learned potential": 40, "by DFT, until clearly higher": 2}, "in_PBE0-D3(BJ)": {"bonds_to_the_centre": [{"ligand": "NH2", "count": 1, "distances_Å": {"B–N": 1.414}, "bond_order": 1.18, "relaxed_force_constant_N_per_m": 594, "ligand's_intrinsic_charge_e": -0.13}, {"ligand": "OiPr", "count": 2, "distances_Å": {"B–O": 1.369}, "bond_order": 1.06, "relaxed_force_constant_N_per_m": 594, "ligand's_intrinsic_charge_e": -0.23}], "angles_degrees": {"N–B–O": [117, 124], "O–B–O": [119]}, "centre's_charge_e": {"intrinsic": 0.59, "Bader": 2.35}, "dipole_moment_D": 1.66, "highest_filled_level_eV": -7.24, "orbital_gap_eV": 6.99, "zero_point_energy_kJ_per_mol": 603.1, "entropy_at_298_K_J_per_mol_K": 464, "strongest_harmonic_infrared_bands_[cm⁻¹,km/mol]": [[1359, 190], [1373, 220], [1407, 221], [1434, 356], [1624, 256]], "atoms_Å": "B 0.000 0.000 0.000; N -0.599 -0.029 -1.281; H -0.778 0.776 -1.848; H -0.868 -0.900 -1.699; C -0.337 -1.035 2.984; C 0.736 -1.273 1.940; C 1.380 -2.634 2.078; O 0.170 -1.199 0.639; H 0.084 -1.099 3.990; H -1.125 -1.785 2.891; H -0.779 -0.046 2.860; H 1.503 -0.497 2.038; H 0.630 -3.420 1.969; H 1.850 -2.739 3.058; H 2.142 -2.779 1.311; C -1.116 2.970 0.316; C 0.276 2.434 0.046; C 1.352 3.322 0.630; O 0.424 1.148 0.622; H -1.879 2.301 -0.085; H -1.276 3.063 1.392; H -1.247 3.954 -0.138; H 0.437 2.365 -1.038; H 1.297 4.326 0.206; H 1.229 3.396 1.713; H 2.342 2.912 0.425"}}, {"species": "iPrOH", "name": "isopropanol", "formula": "C3H8O", "smiles": "CC(C)O", "spin": "singlet"}], "run_times": ["search over shapes, conformers and spins, with the learned potential OrbMol-v2, 4 runs (4 to 34 atoms): 11 to 171 s each on 4 vCPUs (AMD EPYC).", "PBE0-D3(BJ) relaxations and vibrations, in the DFT code (34 atoms): 177 s on 16 vCPUs (AMD EPYC).", "single points in four functionals, with PBE0's charges and bond orders, in the DFT code, 2 runs (34 to 38 atoms): 129 to 227 s each on 16 vCPUs (AMD EPYC).", "PBE0-D3(BJ) relaxations and vibrations, in the DFT code, 2 runs (4 to 12 atoms): 7 to 21 s each on 4 vCPUs (AMD EPYC).", "single points in four functionals, with PBE0's charges and bond orders, in the DFT code, 2 runs (4 to 12 atoms): 15 to 40 s each on 4 vCPUs (AMD EPYC).", "PBE0-D3(BJ) relaxations and vibrations, in the DFT code (26 atoms): 186 s on 8 vCPUs (AMD EPYC).", "single points in four functionals, with PBE0's charges and bond orders, in the DFT code (26 atoms): 157 s on 8 vCPUs (AMD EPYC).", "CCSD(T) in a triple-zeta basis, and MP2 in a quadruple-zeta one, in the DFT code, 3 runs (26 to 38 atoms): 27 to 71 s each on one H200.", "CCSD(T) in a triple-zeta basis, and MP2 in a quadruple-zeta one, in the DFT code (4 atoms): 3 s on 4 vCPUs (AMD EPYC).", "CCSD(T) in a triple-zeta basis, and MP2 in a quadruple-zeta one, in the DFT code (12 atoms): 17 s on 8 vCPUs (AMD EPYC).", "search for the saddle point, with the learned potential OrbMol-v2 (38 atoms): 1,540 s on 4 vCPUs (AMD EPYC).", "PBE0-D3(BJ) saddle search and vibrations, in the DFT code (38 atoms): 285 s on 16 vCPUs (AMD EPYC)."]}